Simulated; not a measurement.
{"material": "amorphous Hf₆₀Mg₂₃Ti₁₂Si₅ oxide", "family": "amorphous high-κ oxides", "design": {"base": "Hf", "second": "Si", "second_percent": 5, "third": "Mg", "third_percent": 23, "fourth": "Ti", "fourth_percent": 12, "nitrogen": 0}, "nominal_atomic_percent": {"Hf": 21.66, "Mg": 8.3, "O": 63.9, "Si": 1.81, "Ti": 4.33}, "method": "One cell of this glass, which learned potentials quenched from the melt and DFT then relaxed. One cell's values scatter about the glass's. Springs kept the hot anions from pairing. So fast a quench leaves more disorder than a real glass has, and the composition may really crystallise or unmix. VASP then calculated the cells in r²SCAN+rVV10 at one k-point, without spin. A cell counts as relaxed if no force is over 0.15 eV/Å. A learned potential proposes how the ions follow a strain or a field, and directions in which it slides are pinned. That can leave one cell's modulus a fifth too high. The moduli are Voigt's averages, an upper bound. Neighbours are counted within 1.32 times the cation's usual distance to its three nearest anions, and their means are over the cations. The mean bond length averages each kind of bond's median. The formation energy is from the elements' crystals and molecules, whose runs had their own cutoff and k-meshes, with no correction. The electrons' responses are plain r²SCAN's. The spectrum is of independent electrons on a finer mesh, with the empty bands raised by HSE06's shift. Tauc's line is fitted where α is 30,000 to 200,000 per cm, and no gap is given where it ends well below the cells' lowest transitions. The index is at 633 nm, from ε∞ in a finite field, with that spectrum's dispersion.", "check_against_measurements": {"summary": "Against measurements on dense films and bulk glasses of oxides and oxynitrides, this method's mean error, and its root-mean-square error in a change, were: density 1% low and 5% (45 cases); Young's modulus 18% low and 21% (29 cases); index 1% high and 3% (34 cases); dielectric constant κ 3% low and 37% (76 cases); Tauc gap 13% low and 23% (31 cases, and 1 with no value). Over amorphous materials of all sorts, they were 1% high and 2% for 50 bond lengths, and 1% high and 13% for 53 coordination numbers. No formation energy or thermal conductivity was compared.", "properties": {"density": {"bar": "met", "least_change_taken_as_resolved": "12%"}, "Young's modulus": {"bar": "missed, with an error in a change of 21% (23% among films), against a bar of 11% and 64% for predicting no change", "least_change_taken_as_resolved": "26%"}, "refractive index": {"bar": "missed, with an error in a change of 4.1% among films, against a bar of 3.5% and 19% for predicting no change", "least_change_taken_as_resolved": "7%"}, "dielectric constant κ": {"bar": "missed, with an error in a change of 37% (45% among films), against a bar of 15% and 90% for predicting no change", "least_change_taken_as_resolved": "57%"}, "Tauc gap": {"bar": "missed, with an error in a change of 23%, against a bar of 9% and 39% for predicting no change", "least_change_taken_as_resolved": "26%"}, "mean bond length": {"bar": "missed, with an error in a change of 2.7% among films, against a bar of 2% and 22% for predicting no change", "least_change_taken_as_resolved": "4%"}, "mean coordination number": {"bar": "missed, with an error in a change of 13% (15% among films), against a bar of 10% and 69% for predicting no change", "least_change_taken_as_resolved": "17%"}}}, "atoms_in_the_cell": {"Hf": 21, "Mg": 8, "O": 62, "Si": 2, "Ti": 4}, "density_g_per_cm3": 7.417, "youngs_modulus_gpa": 132.747, "mean_coordination": 5.8, "mean_bond_length_angstrom": 2.044, "formation_energy_ev_per_atom": -3.508, "bulk_modulus_gpa": 128.045, "shear_modulus_gpa": 50.01, "failures": [], "structure_from_the_learned_potential": {"cubic_cell_side_angstrom": 10.522, "positions_angstrom": {"Hf": [[6.447, 7.11, 9.226], [6.862, 8.114, 2.023], [0.796, 8.868, 5.338], [7.968, 2.162, 7.553], [9.168, 9.288, 7.802], [5.995, 3.699, 0.171], [5.525, 0.906, 2.69], [1.116, 1.41, 7.273], [8.246, 9.792, 4.674], [3.734, 10.26, 5.21], [3.64, 1.645, 10.087], [8.224, 10.238, 0.407], [2.922, 2.974, 5.027], [1.199, 10.07, 10.514], [5.459, 4.326, 7.719], [7.42, 5.09, 3.206], [5.619, 7.22, 5.16], [0.741, 7.135, 9.342], [10.199, 7.616, 2.253], [8.509, 6.402, 6.789], [6.055, 10.085, 7.788]], "Mg": [[3.644, 7.584, 7.284], [4.122, 9.097, 10.189], [8.252, 2.285, 3.612], [0.731, 3.215, 9.606], [0.846, 1.056, 3.615], [9.021, 5.12, 10.338], [2.819, 9.154, 2.456], [5.929, 2.658, 5.351]], "O": [[4.268, 4.9, 1.244], [0.953, 9.073, 1.715], [10.094, 0.804, 0.441], [5.228, 9.11, 6.09], [7.544, 8.194, 0.017], [0.82, 7.295, 3.987], [6.382, 10.043, 1.372], [7.412, 8.183, 7.639], [2.29, 2.379, 3.108], [6.072, 1.395, 6.976], [9.198, 8.202, 5.702], [6.584, 3.32, 3.564], [8.363, 6.797, 2.526], [10.181, 7.423, 7.699], [0.282, 10.127, 6.976], [0.888, 2.273, 5.319], [2.941, 1.228, 6.323], [8.087, 0.009, 6.529], [9.224, 4.371, 3.705], [5.143, 7.505, 0.757], [9.833, 3.445, 0.398], [9.967, 2.046, 2.734], [2.247, 3.003, 0.379], [7.896, 1.675, 1.222], [4.389, 3.742, 6.174], [4.507, 9.804, 3.295], [7.084, 3.824, 6.728], [5.442, 6.326, 7.053], [1.463, 5.097, 2.439], [8.056, 5.906, 8.675], [7.373, 4.78, 1.149], [7.795, 0.067, 8.95], [2.242, 6.357, 7.92], [6.828, 8.506, 4.04], [4.935, 2.166, 1.153], [3.659, 6.87, 5.029], [4.508, 1.61, 4.385], [4.812, 0.243, 9.213], [1.826, 3.37, 7.755], [7.309, 6.05, 5.124], [1.857, 0.992, 9.148], [10.295, 6.649, 0.53], [3.553, 4.508, 3.687], [9.885, 4.936, 6.5], [10.13, 10.178, 4.292], [2.204, 8.462, 9.722], [7.13, 0.746, 3.883], [8.834, 2.487, 5.542], [2.549, 8.935, 6.334], [5.579, 5.356, 9.546], [7.188, 3.077, 9.219], [8.763, 9.194, 2.137], [4.973, 8.348, 8.633], [4.543, 3.114, 9.145], [0.305, 5.108, 9.023], [3.159, 7.137, 2.405], [9.941, 2.148, 8.126], [10.072, 9.106, 9.669], [3.094, 10.425, 0.819], [5.675, 6.455, 2.981], [2.05, 10.017, 4.093], [1.598, 4.756, 5.357]], "Si": [[4.456, 6.406, 1.794], [9.484, 2.135, 1.205]], "Ti": [[10.102, 3.697, 5.121], [1.21, 4.986, 7.35], [2.378, 5.935, 3.97], [2.635, 3.828, 2.007]]}}, "structure_relaxed_by_dft": {"cubic_cell_side_angstrom": 10.508, "positions_angstrom": {"Hf": [[6.431, 7.089, 9.216], [6.834, 8.113, 2.029], [0.802, 8.858, 5.334], [7.969, 2.144, 7.504], [9.159, 9.267, 7.786], [5.993, 3.683, 0.184], [5.522, 0.918, 2.687], [1.121, 1.4, 7.261], [8.242, 9.775, 4.656], [3.739, 10.25, 5.207], [3.631, 1.639, 10.076], [8.191, 10.217, 0.405], [2.929, 2.97, 5.032], [1.192, 10.055, 0.0], [5.498, 4.288, 7.733], [7.415, 5.097, 3.204], [5.616, 7.21, 5.165], [0.738, 7.134, 9.333], [10.182, 7.627, 2.27], [8.488, 6.389, 6.778], [6.055, 10.063, 7.777]], "Mg": [[3.646, 7.572, 7.278], [4.119, 9.087, 10.183], [8.244, 2.294, 3.6], [0.717, 3.219, 9.578], [0.843, 1.045, 3.594], [9.017, 5.144, 10.341], [2.817, 9.151, 2.464], [5.92, 2.667, 5.334]], "O": [[4.255, 4.883, 1.24], [0.939, 9.104, 1.749], [10.053, 0.796, 0.416], [5.221, 9.088, 6.087], [7.534, 8.194, 0.014], [0.817, 7.276, 3.994], [6.357, 10.04, 1.367], [7.404, 8.165, 7.624], [2.289, 2.367, 3.11], [6.058, 1.384, 6.944], [9.181, 8.196, 5.693], [6.567, 3.315, 3.528], [8.355, 6.797, 2.527], [10.159, 7.403, 7.678], [0.277, 10.116, 6.952], [0.895, 2.261, 5.313], [2.946, 1.232, 6.328], [8.081, 0.016, 6.515], [9.209, 4.345, 3.696], [5.135, 7.49, 0.76], [9.808, 3.451, 0.381], [9.944, 2.03, 2.71], [2.222, 2.999, 0.376], [7.853, 1.705, 1.191], [4.395, 3.735, 6.178], [4.517, 9.782, 3.3], [7.097, 3.807, 6.667], [5.48, 6.306, 7.064], [1.454, 5.075, 2.446], [8.044, 5.887, 8.668], [7.366, 4.8, 1.139], [7.785, 0.057, 8.932], [2.229, 6.367, 7.909], [6.812, 8.491, 4.04], [4.914, 2.16, 1.153], [3.655, 6.861, 5.04], [4.503, 1.613, 4.378], [4.813, 0.247, 9.204], [1.817, 3.365, 7.744], [7.305, 6.046, 5.098], [1.847, 0.985, 9.142], [10.298, 6.659, 0.549], [3.557, 4.507, 3.686], [9.871, 4.927, 6.487], [10.127, 10.149, 4.268], [2.213, 8.44, 9.741], [7.132, 0.748, 3.868], [8.841, 2.458, 5.518], [2.549, 8.925, 6.34], [5.569, 5.341, 9.546], [7.124, 3.086, 9.143], [8.731, 9.193, 2.147], [4.966, 8.336, 8.625], [4.52, 3.119, 9.152], [0.296, 5.112, 9.009], [3.151, 7.124, 2.415], [9.929, 2.146, 8.114], [10.08, 9.073, 9.643], [3.089, 10.415, 0.828], [5.664, 6.442, 2.98], [2.057, 10.009, 4.106], [1.599, 4.748, 5.356]], "Si": [[4.447, 6.388, 1.796], [9.455, 2.136, 1.182]], "Ti": [[10.097, 3.688, 5.113], [1.206, 4.986, 7.345], [2.38, 5.921, 3.975], [2.624, 3.811, 2.0]]}}, "run_times": ["melt and quench on the learned potential PET-MAD-S 1.6 (with VASP's single points, to correct its pressure), 6 runs (97 to 102 atoms): 5,186 to 7,651 s each on 4 vCPUs (AMD EPYC).", "r²SCAN+rVV10 relaxation in VASP, 6 runs (97 to 102 atoms): 378 to 1,944 s each on 16 vCPUs (AMD EPYC, Intel Xeon).", "r²SCAN response to a field in VASP, 4 runs (97 to 102 atoms): 788 to 1,543 s each on 16 vCPUs (AMD EPYC, Intel Xeon).", "r²SCAN+rVV10 force constants in VASP, 4 runs (97 to 102 atoms): 748 to 961 s each on 16 vCPUs (AMD EPYC).", "r²SCAN+rVV10 elastic constants in VASP, 6 runs (97 to 102 atoms): 802 to 1,901 s each on 16 vCPUs (AMD EPYC, Intel Xeon).", "HSE06 levels in VASP, 4 runs (97 to 102 atoms): 127 to 224 s each on 16 vCPUs (AMD EPYC, Intel Xeon).", "r²SCAN optical spectrum in VASP, 4 runs (97 to 102 atoms): 466 to 916 s each on 16 vCPUs (AMD EPYC, Intel Xeon)."]}